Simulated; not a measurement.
{"formula": "TlCoGaO4", "space_group": "Imma", "property": "magnetic ground state among collinear orders", "method": {"name": "r²SCAN+U (U = 2.3 eV on Co)", "program": "dft", "known_error": "On oxides and halides with a U in our tests, it told rightly whether a magnet has a net moment or is an antiferromagnet in 158 of 184, missed measured ordered moments by 0.3 μB on average, and gave an order to 10 of 11 that really have none. Its competing phases and elements may have used any of our builds. Put on one zero, their energies agreed within 0.13 meV per atom in nine of ten, but about one magnetic run in fifty ended in another state."}, "notes": ["The moments are spins alone, and a site's is that within a sphere whose radius is about 0.4 of its atom's shortest bond.", "A label such as O1 counts that element's sites, in the structure's order.", "The values with spin–orbit coupling rest on a further run, with no atom moved and the spins started along c. All the others leave it out.", "In our tests on oxides, the gap in r²SCAN with a U missed measured ones by 0.5 eV on average, and was about as often too wide as too narrow."], "caution": "Some of these results are doubtful; see the notes after them.", "structure": {"cell": {"a": 6.14, "b": 6.269, "c": 8.724}, "sites": [["Tl", "4a", 0, 0, 0], ["Co", "4c", 0.25, 0.25, 0.25], ["Ga", "4e", 0, 0.25, 0.6279], ["O", "8h", 0, 0.0057, 0.2567], ["O", "8i", 0.2389, 0.25, 0.4931]], "relaxed_in": "r²SCAN+U (U = 2.3 eV on Co)", "starting_structure": "a calculated one from the Alexandria database"}, "values": {"magnetic_order": "antiferromagnetic", "kind_of_order_is_decided_in_this_method": true, "net_moment_μB_per_formula_unit": 0.0, "site_moments_μB": {"Co": [2.63, -2.63], "O1": [0.06, -0.06]}, "with_spin_orbit": {"sizes_of_spin_moments_μB": {"Co": 2.63}}, "without_it_on_the_same_k_points": {"sizes_of_spin_moments_μB": {"Co": 2.63}}, "list_of_orders": [{"order": "the ground state's order (spins opposed in none of the Co–Co pairs at 3.07 Å, all at 5.37 Å and none at 6.27 Å)", "energy_meV_per_magnetic_atom": -3.8}, {"order": "spins opposed in none of the Co–Co pairs at 3.07 Å, half at 5.37 Å and all at 6.27 Å", "energy_meV_per_magnetic_atom": -3.4}, {"order": "spins opposed in half of the Co–Co pairs at 3.07 Å, half at 5.37 Å and all at 6.27 Å", "energy_meV_per_magnetic_atom": -3.4}, {"order": "spins opposed in half of the Co–Co pairs at 3.07 Å, half at 5.37 Å and none at 6.27 Å", "energy_meV_per_magnetic_atom": -3.1}, {"order": "spins opposed in all of the Co–Co pairs at 3.07 Å, none at 5.37 Å and none at 6.27 Å", "energy_meV_per_magnetic_atom": -3.0}, {"order": "parallel spins", "energy_meV_per_magnetic_atom": 0}]}, "ground_state": {"method": "r²SCAN+U", "program": "dft", "energy_above_hull_meV_per_atom": 114}, "notes_on_the_results": {"notes": ["By their coarse meshes of k-points, the list's energies can be several meV off.", "Spins are parallel out to 3.07 Å, and opposed in all of the Co–Co pairs at 5.37 Å and in none at 6.14 Å. The spins form alternating (001) layers, 4.4 Å apart.", "This is the lowest state found from ten collinear starts. The list's distances and energies, per Co, are from rougher runs with fewer k-points, on the structure relaxed from parallel spins. With the full k-points, and relaxed only where that promised a gain, this state lies 3.9 meV per Co below parallel spins. Relaxing this order promised next to no gain, so its structure is the one to which the parallel start relaxed. The list leaves out further states, from −1.9 up.", "The electrons with a U may settle in several states, and this is the lowest that a search found in this cell."]}}